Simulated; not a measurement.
{"formula": "GeTe", "space_group": "R3m", "property": "surface energy and band edges", "of": {"face": "(0 0 0 1)", "terminations": ["Ge, with Te at 1.45 Å beneath it as cut", "Te, with Ge at 1.45 Å beneath it as cut"]}, "method": {"name": "r²SCAN+rVV10 on a slab", "program": "dft"}, "notes": ["The cut breaks 19.9 Ge–Te (3.23 Å) bonds per nm², for the two new faces together.", "The slab's two sides differ, so its energy and stress are their means, and any pair of numbers is in the order of the terminations.", "The slab is bare and stoichiometric. A learned potential (PET-OMat) chose its cut.", "The values leave out spin–orbit coupling.", "The remaining notes are on the crystal's structure and ground state.", "A real form can lie above another if it is made at high pressure or temperature. DFT can also misrank two forms, as r²SCAN puts rutile above anatase, and hcp Co above bcc.", "Without spin–orbit coupling, a narrow gap in r²SCAN+rVV10 of a compound of Sb, Te, Hg or Tl can be too wide as well as too narrow."], "caution": "Some of these results are doubtful; see the notes after them.", "values": {"mean_surface_energy_J_per_m2": null, "ionisation_energy_eV": null, "electron_affinity_eV": null}, "structure": {"cell": {"a": 4.172, "c": 10.811}, "sites": [["Ge", "3a", 0, 0, 0], ["Te", "3a", 0, 0, 0.4677]], "relaxed_in": "r²SCAN+rVV10", "starting_structure": "a calculated one from the Materials Project", "slab": {"atoms": 12, "thickness_A": 21.6, "surface_cell": {"a": 4.17, "b": 4.17, "gamma": 120.0}}}, "ground_state": {"method": "r²SCAN+rVV10", "program": "dft", "energy_above_hull_meV_per_atom": 24, "magnetic_order": "none"}, "notes_on_the_results": {"notes": ["As cut, the slab seems to have an electric field inside, from a polar cut or from charge that passes between its sides, and it wasn't relaxed. Another termination of this face needn't have one. Such a field tilts a slab's levels, and makes its energy depend on its thickness. So its figures are unreliable, and none is given as a value.", "The remaining notes are on the crystal's structure and ground state.", "The crystal lies 24 meV per atom above another structure of this formula, one from Alexandria in space group R-3m, whose strongest bonds, judged by their lengths, form layers."], "on_the_method": {"known_error": "None applies, since it gives no value."}}, "run_times": {"this_property": ["The learned potential PET-OMat, first guess at the structure, which DFT may not use (2 atoms): 10 s on 4 vCPUs (AMD EPYC).", "The learned potential PET-OMat, screening and relaxations of candidate slabs, 6 runs (at most 128 atoms): from 15 s (1 face) to 59 s (13 faces) on 16 vCPUs, summing to 3.1 min.", "r²SCAN+rVV10 single point, 12 runs (cell with vacuum): from 15 s (14 atoms, 49 k-points) to 5.2 min (44 atoms, 20 k-points) on 16 vCPUs (AMD EPYC), summing to 17 min.", "r²SCAN+rVV10 single point, 12 runs: from 7 s (2 atoms, 490 k-points) to 1.7 min (4 atoms, 1,976 k-points) on 4 vCPUs (AMD EPYC), summing to 7.0 min.", "r²SCAN+rVV10 relaxation in a fixed cell, 4 runs (cell with vacuum): from 2.1 min (16 atoms, 24 k-points, 5 steps) to 17 min (44 atoms, 12 k-points, 6 steps) on 16 vCPUs (AMD EPYC), summing to 31 min.", "r²SCAN+rVV10 single point with band energies, 2 runs (cell with vacuum): 2.6 min (22 atoms, 35 k-points, bands at 35 k-points) and 9.6 min (44 atoms, 20 k-points, bands at 20 k-points) on 16 vCPUs.", "r²SCAN+rVV10 single point with band energies (2 atoms, 7×7×7 k-mesh, bands at 1 k-point): 4 s on 4 vCPUs (AMD EPYC).", "HSE06 single point with band energies (2 atoms, 7×7×7 k-mesh, bands at 8 k-points): 58 s on 16 vCPUs (Intel Xeon).", "HSE06 single point, 2 runs (cell with vacuum): 3.3 min (16 atoms, 12 k-points) and 23 min (32 atoms, 6 k-points) on 16 vCPUs (AMD EPYC).", "Together these used 25 vCPU-hours.", "These runs were for 7 cuts of its faces together."]}}